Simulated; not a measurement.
{"formula": "KNaCe2Br8", "space_group": "P2/m", "property": "refractive index and optical absorption", "method": {"name": "r²SCAN+U by independent particles, moved to HSE06's gap, without excitons, local fields, phonons or spin–orbit coupling", "program": "dft", "known_error": "We have no test on magnets, and in our tests on 54 other crystals with direct gaps over 1.2 eV, it missed the refractive index measured below the gap by 3% on average."}, "notes": ["Spin–orbit coupling, which is left out, splits a partly filled f shell, and may change the gap and this spectrum markedly.", "The onsets share the error of HSE06's gap. We have no test on such magnets, and in our tests on 44 magnetic insulators of 3d metals HSE06 missed the measured gap by 0.7 eV on average.", "Coordinates of k are in the reciprocal axes of the conventional cell.", "The remaining notes are on the crystal's structure and ground state.", "In our tests on UO₂, CeO₂ and CeF₃, the gap in r²SCAN+U was about 1 to 3 eV too narrow (against the measured gaps in Chen and Kaltsoyannis, J. Phys. Chem. C 126, 11426, 2022; Lukens et al., Chemical Science, 2023; and Itoh et al., Journal of Luminescence, 2009).", "r²SCAN+U can choose the wrong magnetic order, or give one to a crystal that really has none."], "caution": "Some of these results are doubtful; see the notes after them.", "structure": {"cell": {"a": 6.881, "b": 9.062, "c": 7.198, "beta": 93.05}, "sites": [["K", "1a", 0, 0, 0], ["Na", "1b", 0, 0.5, 0], ["Ce", "2l", 0.5, 0.2547, 0.5], ["Br", "2m", 0.274, 0, 0.6385], ["Br", "2n", 0.2691, 0.5, 0.6518], ["Br", "4o", 0.2508, 0.2689, 0.1695]], "relaxed_in": "r²SCAN+U (U = 1 eV on Ce)", "starting_structure": "a calculated one from the Alexandria database"}, "values": {"refractive_index_at_long_wavelengths": 1.65, "electronic_permittivity": 2.73, "refractive_index_at_589_nm": 1.67, "refractive_index_at_589_nm_by_polarisation": {"at 36° from a": 1.63, "along b": 1.68, "at 39° from c": 1.7}, "birefringence_at_long_wavelengths": 0.067, "birefringence_at_589_nm": 0.073, "abbe_number": 45, "onset_of_direct_absorption_at_1_per_μm_eV": 5.83, "onset_above_band_gap_eV": 1.17, "onset_of_direct_absorption_at_10_per_μm_eV": 6.76, "direct_absorption_at_589_nm_per_μm": 0, "efficiency_of_an_ideal_solar_cell_0.5_μm_thick_by_direct_absorption_percent": 0.0}, "ground_state": {"method": "r²SCAN+U", "program": "dft", "energy_above_hull_meV_per_atom": 52, "magnetic_order": "antiferromagnetic", "kind_of_order_is_decided_in_this_method": false}, "notes_on_the_results": {"notes": ["Every transition is moved up by 2.59 eV, which makes the least direct gap 4.66 eV, as in HSE06. That is also its band gap.", "The transition across r²SCAN+U's least direct gap, at the zone-boundary point k = (0, 0.5, 0.5), is forbidden or nearly so: its Kane energy 2|p|²/m is under 0.01 eV. No transition at that point up to 3.0 eV higher has a mean Kane energy of 1 eV.", "Direct absorption that is under 1 per μm, but can still matter in a thick piece, begins at the least direct gap of 4.66 eV.", "Some polarisation reaches 1 per μm at 5.46 eV, but from 5.53 to 5.72 eV none does, and only at 5.92 eV do they all. The first polarisation lies at 36° from c and the last along b, 90° apart. In between, the strongest absorption falls back to 0.36 per μm, at 5.68 eV.", "Up to 12 eV, the mean ε₂, smoothed by 0.1 eV, has peaks of 0.81 at 6.9 eV, 4.2 at 8.2 eV and 4.3 at 10.7 eV.", "The shift exceeds the gap that it corrects, so the strength of the absorption near the edge is uncertain. Where that absorption is strong, the index is uncertain too, even at long wavelengths. In a magnet one shift for all transitions is crude, and those within an ion's own shell, which colour many such crystals, are missing. r²SCAN+U misplaces the f levels of Ce, so the transitions from or to them are unreliable.", "A weaker band lies below the main absorption, and the onset at 1 per μm may be either's.", "The remaining notes are on the crystal's structure and ground state.", "The magnetic order is undecided, since the lowest states are too close to rank with confidence.", "The gap depends on the order: in r²SCAN+U and on the same k-points, another state, with a net moment of 2.0 μB per formula unit, has a gap that is 0.06 eV narrower."]}, "run_times": {"this_property": ["HSE06 single point with band energies (12 atoms, 20 k-points, bands at 8 k-points, spin-polarised): 5.7 min on 16 vCPUs (Intel Xeon).", "r²SCAN+U single point with independent-particle optics, 2 runs (12 atoms, 96 k-points, spin-polarised): 1.7 min (1 k-point for the optics, 50 empty bands) and 15 min (100 empty bands, k·p interpolation between the k-points) on 16 vCPUs (Intel Xeon).", "Together these used 5.9 vCPU-hours."]}}